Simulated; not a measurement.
{"formula": "Ag3PtCl6F2", "space_group": "C2/m", "property": "relaxed structure and formation energy", "method": {"name": "r²SCAN", "program": "dft", "known_error": "On oxides and halides in our tests, it missed measured formation enthalpies by 0.07 eV per atom and volumes by 1% on average. Its competing phases and elements may have used any of our builds. Put on one zero, their energies agreed within 0.13 meV per atom in nine of ten, but about one magnetic run in fifty ended in another state."}, "notes": ["A learned potential took the relaxation's first steps, and DFT finished it. No distortion of lower symmetry was looked for, except any that an order of spins or orbitals brings, so the crystal may be unstable against one.", "The values with spin–orbit coupling rest on a further run, with no atom moved and the spins started along c. All the others leave it out.", "The hull is built from a list of measured and predicted phases of these elements, in the same method. Most of those were relaxed by a learned potential and then loosely by DFT, which in a few left the potential's cell as it was.", "In our tests the cohesive energies of 22 transition metals missed by 0.4 eV per atom on average, and a compound carries its elements' errors in proportion.", "The states at the Fermi level are averaged over about 0.1 eV.", "A label such as Ag1 counts that element's sites, in the structure's order.", "The formation energy is relative to fcc Ag, fcc Pt, Cl₂ molecules and F₂ molecules.", "Our list of phases has no other structure of this formula, so none was compared.", "Without a U, r²SCAN can turn an insulating oxide or halide with moments into a metal.", "r²SCAN can give a metal moments that are too large, or that the real one lacks, and can choose the wrong order."], "caution": "Some of these results are doubtful; see the notes after them.", "structure": {"cell": {"a": 13.515, "b": 6.861, "c": 5.877, "beta": 109.37}, "sites": [["Ag", "2a", 0, 0, 0], ["Ag", "4f", 0.25, 0.25, 0.5], ["Pt", "2d", 0, 0.5, 0.5], ["Cl", "4i", 0.3939, 0, 0.7399], ["Cl", "8j", 0.1036, 0.2575, 0.746], ["F", "4i", 0.1485, 0, 0.2677]], "relaxed_in": "r²SCAN", "before_relaxation": {"source": "a calculated one from the Alexandria database", "space_group": "C2/m", "cell": {"a": 13.516, "b": 7.108, "c": 5.971, "beta": 108.72}, "sites": [["Ag", "2a", 0, 0, 0], ["Ag", "4f", 0.25, 0.25, 0.5], ["Pt", "2d", 0, 0.5, 0.5], ["Cl", "4i", 0.3924, 0, 0.7379], ["Cl", "8j", 0.1038, 0.2637, 0.7395], ["F", "4i", 0.1495, 0, 0.2688]]}}, "values": {"formation_energy_eV_per_atom": -0.796, "energy_above_hull_meV_per_atom": 43, "cohesive_energy_eV_per_atom": 2.78, "band_gap_eV": 0.0, "states_at_fermi_level_per_eV_per_atom": 0.22, "unenhanced_sommerfeld_coefficient_mJ_per_K2_per_mol_of_atoms": 0.53, "density_g_per_cm3": 4.97, "volume_Å3_per_atom": 21.42, "magnetic_order": "ferromagnetic", "kind_of_order_is_decided_in_this_method": false, "net_moment_μB_per_formula_unit": 0.96, "formation_energy_with_spin_orbit_eV_per_atom": -0.8, "band_gap_with_spin_orbit_eV": 0.0, "states_at_fermi_level_with_spin_orbit_per_eV_per_atom": 0.23, "dimensions_of_bonding": 3, "is_polar": false, "nearest_neighbours_Å": {"Ag–F": 2.1, "Pt–Cl": 2.32}, "neighbours": {"Ag1": "2 F at 2.10 Å (180° apart) and 4 Cl at 2.95 Å [AgF₂Cl₄ octahedron, angles 74 to 106°]", "Ag2": "2 F at 2.33 Å (180° apart) and 4 Cl (2 at 2.63 and 2 at 2.81 Å) [AgF₂Cl₄ octahedron, angles 75 to 105°]", "Pt": "6 Cl (2 at 2.32 and 4 at 2.34 Å) [PtCl₆ octahedron]", "Cl1": "1 Pt at 2.32 Å and 2 Ag at 2.63 Å", "Cl2": "1 Pt at 2.34 Å and 2 Ag at 2.81 and 2.95 Å", "F": "3 Ag (1 at 2.10 and 2 at 2.33 Å)"}, "shortest_distances_of_other_pairs_Å": {"Ag–Ag": 3.43, "Ag–Pt": 3.79}, "lowest_mixture_of_other_formulas": [{"formula": "Ag2PtCl6", "space_group": "R-3", "share_of_atoms": 0.75, "formation_energy_eV_per_atom": -0.676, "structure_is_by_analogy": true}, {"formula": "AgF2", "space_group": "Pbca", "share_of_atoms": 0.25, "formation_energy_eV_per_atom": -1.328, "structure_is_from": "the Materials Project"}], "energy_above_that_mixture_meV_per_atom": 43}, "notes_on_the_results": {"notes": ["Through its 4 Cl and 2 F, Ag1 shares corners with 8 Ag (Ag–F/Cl–Ag 132 to 141°) and 4 Pt. Through its 4 Cl and 2 F, Ag2 shares edges with 2 Ag and 2 Pt, and corners with 4 Ag (Ag–F/Cl–Ag 132 to 141°). Through its 6 Cl, Pt shares edges with 4 Ag, and corners with 4 Ag.", "The magnetic order is undecided, since the lowest states are too close to rank with confidence.", "It has no gap, as the valence and conduction bands overlap, by at least 0.24 eV.", "With spin–orbit coupling it has no gap, as the valence and conduction bands, of both spins together, overlap by at least 0.25 eV. Without it there is none, as they overlap by at least 0.24 eV. The two overlaps come from different k-points, so a change in them needn't all be the coupling's."]}, "run_times": {"relaxation_and_ground_state": ["The learned potential PET-MAD, first guess at the structure, which DFT may not use (12 atoms): 12 s on 4 vCPUs (AMD EPYC).", "r²SCAN single point, 7 runs (12 atoms): from 17 s (75 k-points, light settings) to 32 s (75 k-points, spin-polarised, light settings) on 4 vCPUs (Intel Xeon), summing to 2.9 min.", "r²SCAN single point, 13 runs (spin-polarised): from 11 s (12 atoms, 75 k-points, light settings) to 2.7 min (48 atoms, 128 k-points) on 16 vCPUs, summing to 9.4 min.", "r²SCAN relaxation (12 atoms, 160 k-points, spin-polarised, 5 steps): 54 s on 16 vCPUs (Intel Xeon).", "r²SCAN single point with band energies, 3 runs (12 atoms, 512 k-points, spin-polarised): from 48 s (bands at 242 k-points) to 64 s (bands at 10 k-points) on 16 vCPUs (Intel Xeon), summing to 2.9 min.", "r²SCAN single point with density of states (12 atoms, 75 k-points, 600-point k-mesh for the density of states, spin-polarised): 26 s on 16 vCPUs (Intel Xeon).", "r²SCAN+SOC single point with density of states (12 atoms, 75 k-points, 600-point k-mesh for the density of states): 31 s on 16 vCPUs (AMD EPYC).", "r²SCAN+SOC single point with band energies (12 atoms, 75 k-points, bands at 15 k-points): 28 s on 16 vCPUs (Intel Xeon).", "Together these used 4.1 vCPU-hours."]}}